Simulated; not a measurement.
{"material": "amorphous SiO₂/largely crystalline HfO₂ with an oxide layer of 50% Ba and 50% Mg, at 10.9×10¹⁴ cations/cm²", "family": "thinner and thicker dipole layers between amorphous silica and largely crystalline hafnia", "design": {"dopant": "Ba", "codopant": "Mg", "share": 50, "cations": 12}, "added_cations_1e14_per_cm2": {"Ba": 5.44, "Mg": 5.44}, "method": "Learned potentials made this structure. NEP89 quenched the two films, and PET-MAD relaxed them, and then, with every mass set to 25 u, melted the middle of the stack at 5000 K, held it at 3200 K for 4.5 ps, cooled it to 1400 K in 9 ps and then to 100 K, and relaxed it. r²SCAN at 500 eV (PAW, Γ point, dipole correction) then relaxed it for up to 12 steps, towards 0.12 eV/Å. Atoms tagged 0 stayed where the potentials put them, and those tagged 2 moved as one body. The undoped stacks' and crystalline oxides' values were calculated beforehand in the DFT code, with the same PAW files. A threshold shift is the vacuum step of a blank, which is the same stack with a layer of HfO₂, less this stack's. The blank's layer has as many cations as this one. What HSE06 adds to the blank is taken from a blank with eight. No cell was tested for whether bonds still join the silica to the hafnia.", "check_against_measurements": "At this dose the method failed its check. With La, Al and Y, mean shifts from the blank were 0.37 V off, where predicting no shift gives 0.29, though the three came out in the measured order. From the stack with no layer, which wasn't the check's zero, they were 0.20 V off. The measured values were interpolated or scaled from other doses, and the other elements and quantities are unchecked at this one. No measured shift was compared for Ba. Measured with Mg alone, in other stacks: −0.2 V (Ritzenthaler et al., ICICDT 2015) and −0.5 V (Sato et al., VLSI Symposium 2008), both at unknown doses.", "limits": "There is no silicon channel, gate metal or fixed charge, and the layer was put at the interface by hand. The potentials have no explicit long-range electrostatics. PET-MAD's energies favour large dipoles more than r²SCAN's do, so it probably exaggerates differences between layers. The slab's free faces can set its gap. The melt's height is fixed by an assumed volume for each oxide, which the added thickness mostly repeats.", "note": "This is one small glass. Its step scatters from glass to glass by 0.6 to 1.2 V, depending on the layer, so only the mean of many is a prediction. A state's shares are as the DFT code divides it among the atoms, and another division would give other shares.", "zero_of_the_shifts": "The blank only adds HfO₂ to HfO₂, which should shift nothing, yet its vacuum step lies 0.41 ± 0.05 V from that of the stack with no layer, for an unknown cause. So the zero of these shifts is unsure by about that much, and those from the blank were mostly more negative than the measured ones.", "threshold_shift_of_all_cells_V": {"mean": -1.386, "standard_error": 0.094, "cells": 127, "mean_from_the_stack_with_no_layer": -0.976}, "r2SCAN": {"vacuum_step_hafnia_less_silica_eV": -0.608, "slab_gap_eV": 4.33, "highest_filled_state_shares": {"O": 0.95, "Si": 0.0, "Hf": 0.04, "Mg": 0.01, "Ba": 0.01}, "lowest_empty_state_shares": {"O": 0.39, "Si": 0.0, "Hf": 0.59, "Mg": 0.0, "Ba": 0.01}, "threshold_shift_V": -0.8, "largest_force_left_eV_per_angstrom": 0.086, "dopants": {"Ba": {"effective_coordination_number": 5.52, "oxygen_bond_angstrom": 2.724, "share_of_its_oxygens_on_Si": 0.59, "share_of_its_oxygens_on_Hf": 0.53}, "Mg": {"effective_coordination_number": 4.47, "oxygen_bond_angstrom": 2.025, "share_of_its_oxygens_on_Si": 0.44, "share_of_its_oxygens_on_Hf": 0.68}}, "Si_O_Si_bridges": 40, "oxygens_on_one_Si": 17, "O_O_bonds": 0}, "structure_from_the_learned_potentials": {"cell_angstrom": [10.5, 10.5, 30.0], "elements": "O O Si O O O O O O O Si O O O Si Si O O Si Si O O Si Si O O Si O Si Si O Si Si Si Si Si O Si Si O Si O Si O O O O O Si O O O O O O Si O O O O O O O Si O O Si O O O O O Hf O O Hf O O O O O Hf Hf Hf O Hf O O O O Hf O O O Hf O O Hf Hf O O O O O O O Hf O O O Hf Hf Hf O O O O O O O O Hf O O O Hf Hf Hf O Hf O Hf O O Hf O O O O Hf Hf Hf O O Mg Mg O Ba Ba O O Ba O Ba Ba Mg O Mg O O Ba O O O Mg O O Mg", "tags": "010111010010110100001001011111000111000000000101000011110111110111111000211212212211112222212211112211211212211121122121221121121222211211221221111111111111111111111111", "positions_angstrom": [[8.918, 8.432, 8.313], [5.552, 2.006, 13.707], [9.775, 1.052, 7.079], [8.006, 10.136, 10.054], [3.603, 0.678, 12.264], [5.678, 10.334, 10.897], [4.837, 8.443, 7.911], [5.51, 6.322, 12.443], [6.283, 1.078, 8.527], [0.777, 1.049, 6.492], [2.312, 7.423, 16.747], [5.702, 6.305, 5.482], [5.868, 4.372, 15.035], [4.919, 6.766, 9.945], [7.134, 6.383, 6.355], [4.989, 2.967, 15.196], [3.78, 4.45, 5.228], [2.109, 9.531, 5.367], [1.842, 8.138, 6.208], [5.511, 2.351, 7.881], [6.225, 2.201, 16.187], [2.535, 3.349, 7.181], [4.111, 5.93, 5.878], [9.691, 4.419, 10.136], [6.579, 3.515, 7.658], [10.33, 8.68, 10.527], [0.482, 1.662, 9.744], [0.309, 1.124, 11.224], [9.9, 7.164, 11.16], [8.809, 8.793, 9.853], [4.159, 5.885, 7.502], [8.142, 3.76, 7.38], [2.794, 3.078, 8.75], [4.088, 2.146, 12.958], [2.675, 4.429, 11.433], [7.674, 7.452, 16.169], [8.94, 2.442, 6.78], [2.239, 0.499, 6.065], [9.228, 8.556, 6.722], [8.087, 7.658, 5.953], [5.133, 6.892, 8.345], [8.111, 5.044, 6.355], [3.501, 2.99, 5.917], [4.367, 2.756, 8.95], [4.866, 2.257, 6.407], [0.262, 3.273, 9.827], [2.849, 6.98, 5.559], [1.407, 4.107, 12.317], [3.508, 9.333, 8.24], [3.264, 0.193, 7.346], [6.653, 6.576, 7.897], [2.259, 8.384, 7.777], [3.077, 6.002, 11.667], [10.328, 5.924, 10.161], [3.929, 3.356, 11.851], [4.388, 6.944, 11.514], [0.204, 7.961, 6.265], [2.602, 4.299, 9.8], [7.134, 2.031, 10.85], [4.173, 3.282, 16.682], [2.68, 6.206, 15.727], [4.614, 0.227, 16.94], [8.663, 4.085, 8.891], [6.798, 0.723, 10.079], [3.384, 9.792, 9.794], [9.054, 4.133, 11.579], [4.161, 9.995, 11.209], [2.008, 1.721, 9.184], [3.471, 2.748, 14.369], [9.102, 10.183, 6.47], [2.8, 1.732, 5.134], [9.939, 0.973, 8.699], [10.275, 7.967, 24.439], [4.986, 0.25, 21.36], [7.125, 7.524, 14.663], [6.774, 2.719, 24.441], [10.354, 7.514, 20.174], [1.528, 4.012, 24.813], [3.275, 1.244, 23.052], [8.56, 10.28, 21.12], [10.273, 9.218, 22.855], [3.275, 2.718, 24.439], [10.153, 2.112, 15.729], [8.491, 1.353, 19.056], [0.771, 0.975, 17.1], [4.968, 1.876, 17.981], [8.525, 1.573, 24.866], [3.275, 6.495, 23.054], [6.776, 6.494, 23.053], [8.523, 9.262, 24.813], [8.525, 5.382, 23.341], [8.184, 2.47, 20.719], [10.276, 6.496, 23.05], [1.524, 1.571, 24.864], [7.45, 3.886, 16.575], [0.25, 1.896, 13.918], [6.76, 8.448, 17.059], [10.461, 9.562, 20.277], [3.275, 7.968, 24.441], [5.024, 1.572, 24.865], [1.621, 10.351, 21.223], [10.409, 1.375, 19.711], [10.274, 1.245, 23.053], [1.504, 8.716, 16.066], [1.275, 6.653, 17.792], [5.025, 6.822, 24.865], [0.789, 5.812, 19.509], [6.774, 9.217, 22.857], [10.274, 3.969, 22.859], [6.528, 0.689, 19.037], [6.62, 9.938, 20.674], [10.281, 9.535, 16.987], [6.776, 7.967, 24.44], [9.238, 7.862, 16.388], [2.514, 4.49, 18.838], [5.021, 4.012, 24.814], [8.521, 4.014, 24.815], [2.924, 1.648, 18.525], [6.775, 1.245, 23.054], [3.81, 9.986, 19.333], [8.527, 6.821, 24.866], [5.025, 0.131, 23.341], [6.01, 8.334, 19.833], [1.083, 9.419, 18.656], [3.274, 3.968, 22.856], [3.317, 4.077, 20.659], [6.791, 3.909, 20.661], [1.524, 0.132, 23.338], [5.018, 5.165, 21.144], [5.024, 5.382, 23.341], [5.024, 9.262, 24.814], [8.523, 0.133, 23.34], [6.774, 3.967, 22.858], [4.021, 8.511, 11.91], [3.229, 0.928, 20.522], [1.523, 9.262, 24.812], [6.694, 3.776, 18.602], [8.136, 5.245, 21.103], [3.275, 9.216, 22.856], [10.275, 2.718, 24.441], [1.127, 2.587, 18.504], [1.524, 5.382, 23.341], [1.524, 6.822, 24.866], [0.979, 3.516, 16.682], [5.924, 6.122, 14.251], [5.179, 9.071, 17.999], [4.67, 2.61, 20.14], [6.692, 10.337, 15.037], [0.342, 5.509, 14.437], [10.374, 4.092, 19.439], [10.34, 7.188, 12.67], [6.519, 4.325, 10.883], [1.87, 5.56, 21.167], [0.558, 9.932, 13.057], [3.497, 7.821, 20.582], [10.208, 2.86, 21.137], [8.754, 2.411, 17.433], [2.686, 10.174, 17.651], [8.919, 3.733, 15.262], [7.569, 5.904, 16.753], [7.971, 6.913, 19.188], [9.302, 0.168, 15.589], [9.029, 9.854, 18.633], [8.297, 7.48, 10.737], [2.682, 4.55, 16.804], [1.908, 2.613, 20.754], [3.558, 8.046, 17.553], [10.45, 2.797, 12.254]]}, "structure_after_r2SCAN": {"cell_angstrom": [10.5, 10.5, 30.0], "elements": "O O Si O O O O O O O Si O O O Si Si O O Si Si O O Si Si O O Si O Si Si O Si Si Si Si Si O Si Si O Si O Si O O O O O Si O O O O O O Si O O O O O O O Si O O Si O O O O O Hf O O Hf O O O O O Hf Hf Hf O Hf O O O O Hf O O O Hf O O Hf Hf O O O O O O O Hf O O O Hf Hf Hf O O O O O O O O Hf O O O Hf Hf Hf O Hf O Hf O O Hf O O O O Hf Hf Hf O O Mg Mg O Ba Ba O O Ba O Ba Ba Mg O Mg O O Ba O O O Mg O O Mg", "tags": "010111010010110100001001011111000111000000000101000011110111110111111000211212212211112222212211112211211212211121122121221121121222211211221221111111111111111111111111", "positions_angstrom": [[8.918, 8.432, 8.313], [5.419, 1.803, 13.59], [9.775, 1.052, 7.079], [7.975, 10.097, 10.061], [3.477, 0.573, 12.173], [5.615, 10.271, 10.826], [4.837, 8.443, 7.911], [5.413, 6.18, 12.412], [6.283, 1.078, 8.527], [0.777, 1.049, 6.492], [2.197, 7.038, 16.556], [5.702, 6.305, 5.482], [5.736, 4.07, 14.985], [4.892, 6.724, 9.931], [7.134, 6.383, 6.355], [4.866, 2.658, 15.107], [3.78, 4.45, 5.228], [2.109, 9.531, 5.367], [1.842, 8.138, 6.208], [5.511, 2.351, 7.881], [6.088, 1.834, 16.043], [2.535, 3.349, 7.181], [4.111, 5.93, 5.878], [9.68, 4.375, 10.154], [6.579, 3.515, 7.658], [10.304, 8.621, 10.533], [0.501, 1.618, 9.741], [0.333, 1.024, 11.188], [9.86, 7.107, 11.161], [8.792, 8.76, 9.859], [4.159, 5.885, 7.502], [8.142, 3.76, 7.38], [2.794, 3.078, 8.75], [3.962, 2.026, 12.865], [2.59, 4.388, 11.427], [7.577, 7.083, 16.044], [8.94, 2.442, 6.78], [2.239, 0.499, 6.065], [9.228, 8.556, 6.722], [8.087, 7.658, 5.953], [5.133, 6.892, 8.345], [8.111, 5.044, 6.355], [3.501, 2.99, 5.917], [4.367, 2.756, 8.95], [4.866, 2.257, 6.407], [0.238, 3.22, 9.85], [2.849, 6.98, 5.559], [1.321, 4.045, 12.296], [3.508, 9.333, 8.24], [3.264, 0.193, 7.346], [6.653, 6.576, 7.897], [2.259, 8.384, 7.777], [2.984, 5.968, 11.635], [10.306, 5.877, 10.168], [3.836, 3.288, 11.814], [4.324, 6.861, 11.49], [0.204, 7.961, 6.265], [2.554, 4.292, 9.784], [7.08, 1.966, 10.892], [4.054, 2.925, 16.59], [2.572, 5.832, 15.527], [4.474, -0.158, 16.729], [8.663, 4.085, 8.891], [6.765, 0.68, 10.079], [3.308, 9.726, 9.786], [9.013, 4.077, 11.578], [4.112, 9.913, 11.173], [2.019, 1.713, 9.169], [3.334, 2.536, 14.29], [9.102, 10.183, 6.47], [2.8, 1.732, 5.134], [9.939, 0.973, 8.699], [10.078, 7.528, 24.245], [4.79, -0.174, 21.172], [7.033, 7.14, 14.541], [6.577, 2.28, 24.248], [10.21, 7.106, 19.946], [1.33, 3.573, 24.62], [3.077, 0.805, 22.858], [8.377, 9.836, 20.896], [10.076, 8.779, 22.662], [3.078, 2.279, 24.246], [10.012, 1.779, 15.571], [8.316, 0.938, 18.88], [0.643, 0.598, 16.903], [4.813, 1.466, 17.832], [8.328, 1.134, 24.672], [3.077, 6.056, 22.86], [6.579, 6.055, 22.86], [8.326, 8.823, 24.62], [8.328, 4.942, 23.147], [8.006, 2.041, 20.551], [10.078, 6.057, 22.856], [1.326, 1.132, 24.67], [7.312, 3.516, 16.452], [0.225, 1.658, 13.809], [6.659, 8.091, 16.909], [10.303, 9.156, 20.051], [3.078, 7.529, 24.247], [4.827, 1.133, 24.671], [1.453, 9.915, 21.024], [10.238, 0.963, 19.523], [10.077, 0.806, 22.859], [1.406, 8.342, 15.865], [1.129, 6.274, 17.568], [4.828, 6.383, 24.672], [0.635, 5.392, 19.281], [6.577, 8.778, 22.663], [10.077, 3.53, 22.665], [6.364, 0.257, 18.851], [6.427, 9.518, 20.499], [10.166, 9.174, 16.779], [6.579, 7.528, 24.247], [9.152, 7.47, 16.21], [2.342, 4.107, 18.653], [4.823, 3.573, 24.62], [8.324, 3.575, 24.622], [2.764, 1.256, 18.34], [6.578, 0.806, 22.86], [3.657, 9.611, 19.12], [8.33, 6.382, 24.672], [4.827, -0.308, 23.147], [5.817, 7.925, 19.657], [0.956, 9.031, 18.452], [3.077, 3.529, 22.662], [3.135, 3.679, 20.476], [6.602, 3.471, 20.494], [1.326, -0.307, 23.144], [4.836, 4.746, 20.958], [4.827, 4.943, 23.148], [4.827, 8.823, 24.62], [8.326, -0.306, 23.147], [6.577, 3.528, 22.664], [4.009, 8.437, 11.89], [3.049, 0.517, 20.337], [1.326, 8.823, 24.618], [6.538, 3.342, 18.446], [7.949, 4.806, 20.931], [3.078, 8.777, 22.663], [10.078, 2.279, 24.248], [0.966, 2.186, 18.33], [1.327, 4.943, 23.148], [1.326, 6.382, 24.672], [0.813, 3.162, 16.536], [5.711, 5.824, 14.228], [5.044, 8.697, 17.815], [4.496, 2.196, 19.972], [6.583, 10.0, 14.861], [0.022, 5.381, 14.473], [10.189, 3.696, 19.244], [10.283, 7.113, 12.672], [6.495, 4.281, 10.879], [1.669, 5.138, 20.97], [0.696, 9.75, 13.007], [3.278, 7.436, 20.368], [10.019, 2.46, 20.94], [8.602, 2.003, 17.268], [2.549, 9.8, 17.434], [8.762, 3.38, 15.113], [7.484, 5.539, 16.654], [7.799, 6.514, 19.086], [9.217, -0.197, 15.345], [8.904, 9.472, 18.396], [8.264, 7.44, 10.719], [2.534, 4.16, 16.597], [1.73, 2.206, 20.552], [3.44, 7.643, 17.373], [10.41, 2.677, 12.231]]}, "run_times": ["melt and quench of 2 cells with the learned potential PET-MAD, 64 runs (168 atoms): 2,081 to 5,093 s each on 4 vCPUs (AMD EPYC, Intel Xeon).", "r²SCAN relaxation, 127 runs (168 atoms): 87 to 958 s each on 16 vCPUs (AMD EPYC, Intel Xeon).", "HSE06 single point, 4 runs (168 atoms): 447 to 773 s each on 16 vCPUs (AMD EPYC, Intel Xeon)."]}